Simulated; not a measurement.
{"formula": "TlAgBe2F6", "space_group": "C2/c", "property": "effective masses", "method": {"name": "r²SCAN without spin–orbit coupling or phonons, as the bare bands' conductivity masses, averaged over each edge's carriers at 300 K", "program": "The DFT code and BoltzTraP2 26.3.1", "known_error": "We have no test on bands as narrow as its holes', whose masses depend strongly on the functional, and whose real carriers often hop as small polarons, while in our tests the electrons' masses of 12 semiconductors were 8% off HSE06's."}, "notes": ["A carrier's mass is the harmonic mean over directions.", "The distance to the next band is the least at one k-point, among the states within 0.1 eV of the edge.", "Spin–orbit coupling on its heavy atoms can change the masses markedly.", "Values are capped at 50 mₑ. A heavier mass is only rough, and the interpolation's noise can make it far too light.", "Coordinates of k are in the reciprocal axes of the conventional cell.", "The remaining notes are on the crystal's structure and ground state.", "r²SCAN puts Cu's and Ag's filled d levels too high, so such a compound's gap is typically 1 to 2 eV too narrow, and can close.", "With spin–orbit coupling a gap in r²SCAN is usually too narrow, so it needn't be nearer the real one than the gap without."], "caution": "Some of these results are doubtful; see the notes after them.", "structure": {"cell": {"a": 10.432, "b": 11.461, "c": 4.733, "beta": 93.05}, "sites": [["Tl", "4e", 0, 0.1206, 0.25], ["Ag", "4e", 0, 0.6898, 0.25], ["Be", "8f", 0.2137, 0.4262, 0.2456], ["F", "8f", 0.1282, 0.3258, 0.1457], ["F", "8f", 0.1438, 0.0993, 0.7619], ["F", "8f", 0.1791, 0.4609, 0.5586]], "relaxed_in": "r²SCAN", "starting_structure": "a calculated one from the Alexandria database"}, "values": {"electron_mass_mₑ": 1.0, "electron_masses_by_direction_mₑ": {"at 2° from the normal to the ab plane": 0.84, "along b": 0.99, "at 2° from a": 1.5}, "electron_density_of_states_mass_mₑ": 1.6, "effective_density_of_conduction_states_at_300_K_per_cm3": 5.1e+19, "conduction_bottom_at": "near k = (0.5, 0, 0)", "distance_to_the_next_conduction_band_eV": 0.54, "hole_mass_mₑ": 15, "hole_masses_by_direction_mₑ": {"along c": 6.3, "normal to the bc plane": "over 50", "along b": "over 50"}, "hole_density_of_states_mass_mₑ": 14, "effective_density_of_valence_states_at_300_K_per_cm3": 1.3e+21, "valence_top_at": "zone-boundary point k = (0, 1, 0)", "distance_to_the_next_valence_band_eV": 0.0}, "ground_state": {"method": "r²SCAN", "program": "dft", "energy_above_hull_meV_per_atom": 24, "magnetic_order": "none"}, "notes_on_the_results": {"notes": ["Holes, whose edge lies at the zone-boundary point k = (0, 1, 0): 6.29 mₑ along c, 56 normal to the bc plane and 59 along b, with a harmonic mean of 15.5. Their density-of-states mass, with all bands and valleys, is 14.1 mₑ. At the edge's own wavevector, the next band lies 0.02 eV lower. Among the states within 0.1 eV of the edge, that vertical distance falls to zero.", "HSE06 puts the valence top at zone-boundary point k = (0, 1, 0.5), so the holes' masses may differ from these."]}, "run_times": {"this_property": ["r²SCAN single point with band energies, 5 runs (20 atoms, 30 k-points): from 9 s (bands at 60 k-points) to 45 s (bands at 320 k-points) on 16 vCPUs (Intel Xeon), summing to 2.5 min.", "r²SCAN single point with band energies, 2 runs (20 atoms, 30 k-points): 12 s (bands at 1 k-point) and 17 s (bands at 23 k-points) on 4 vCPUs (Intel Xeon).", "BoltzTraP2, band interpolation and Boltzmann transport (20 atoms, 6 bands, 602 irreducible k-points): 28 s on 4 vCPUs (Intel Xeon).", "Together these used 44 vCPU-minutes."]}}